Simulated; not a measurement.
{"formula": "YHfCo2Zn", "space_group": "Imm2", "property": "magnetic ground state among collinear orders", "method": {"name": "r²SCAN", "program": "dft", "known_error": "On metals of V to Ni other than oxides and halides in our tests, it told rightly whether a magnet has a net moment or is an antiferromagnet in 82 of 96, made strong magnets' net moments 14% too large on average, and gave moments to 13 of 22 that have no magnetic order. Its competing phases and elements may have used any of our builds. Put on one zero, their energies agreed within 0.13 meV per atom in nine of ten, but about one magnetic run in fifty ended in another state."}, "notes": ["The moments are spins alone, and a site's is that within a sphere whose radius is about 0.4 of its atom's shortest bond.", "The values with spin–orbit coupling rest on a further run, with no atom moved and the spins started along c. All the others leave it out.", "r²SCAN puts the magnetic metals Cr, Fe and Co too low in energy beside many of their compounds, so one that has been made can seem unstable, most of all where that element is among its competing phases.", "Plain r²SCAN's moments in the antiferromagnetic metals that we tested were about right where the measured ones are large, but 1 to 2 μB too high where those are about 2 μB or less. Plain r²SCAN also gives moments, small or large, to many metals that have no magnetic order."], "caution": "Some of these results are doubtful; see the notes after them.", "structure": {"cell": {"a": 4.126, "b": 5.275, "c": 7.694}, "sites": [["Y", "2a", 0, 0, 0], ["Hf", "2a", 0, 0, 0.42], ["Co", "4d", 0, 0.2873, 0.7109], ["Zn", "2b", 0, 0.5, 0.2036]], "relaxed_in": "r²SCAN", "starting_structure": "a calculated one from the Open Quantum Materials Database"}, "values": {"magnetic_order": "antiferromagnetic", "kind_of_order_is_decided_in_this_method": true, "net_moment_μB_per_formula_unit": 0.0, "site_moments_μB": {"Co": [0.94, -0.94]}, "with_spin_orbit": {"sizes_of_spin_moments_μB": {"Co": 0.94}}, "without_it_on_the_same_k_points": {"sizes_of_spin_moments_μB": {"Co": 0.94}}, "list_of_orders": [{"order": "the ground state's order (spins opposed in none of the Co–Co pairs at 3.01 Å, none at 4.14 Å and all at 4.38 Å)", "energy_meV_per_magnetic_atom": -10.7}, {"order": "parallel spins", "energy_meV_per_magnetic_atom": 0}, {"order": "spins opposed in all of the Co–Co pairs at 3.01 Å, all at 4.14 Å and half at 4.38 Å", "energy_meV_per_magnetic_atom": 1.5}, {"order": "spins opposed in all of the Co–Co pairs at 3.01 Å, none at 4.14 Å and half at 4.38 Å", "energy_meV_per_magnetic_atom": 4.4}]}, "ground_state": {"method": "r²SCAN", "program": "dft", "energy_above_hull_meV_per_atom": 158}, "notes_on_the_results": {"notes": ["By their coarse meshes of k-points, the list's energies can be several meV off.", "Spins are parallel out to 4.13 Å, and opposed in all of the Co–Co pairs at 4.38 Å and in none at 4.70 Å. The spins form alternating (001) layers, 3.8 Å apart.", "This is the lowest state found from 11 collinear starts. The list's distances and energies, per Co, are from rougher runs with fewer k-points, on the structure relaxed from parallel spins. With the two compared states relaxed and with the full k-points, this state lies 12.3 meV per Co below parallel spins. The list leaves out further states, from +16.1 up."]}}